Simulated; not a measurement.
{"material": "amorphous SiO₂/largely crystalline HfO₂ with an oxide layer of 75% Gd and 25% Ba", "family": "dipole layers between amorphous silica and largely crystalline hafnia", "design": {"dopant": "Ba", "codopant": "Gd", "share": 75}, "added_cations_1e14_per_cm2": {"Ba": 1.81, "Gd": 5.44}, "method": "Learned potentials made this structure. NEP89 quenched the two films, and PET-MAD relaxed them, and then, with every mass set to 25 u, melted the middle of the stack at 5000 K, held it at 3200 K for 4.5 ps, cooled it to 1400 K in 9 ps and then to 100 K, and relaxed it. r²SCAN in VASP at 420 eV (PAW, Γ point, dipole correction) then relaxed it for up to 12 steps, towards 0.12 eV/Å. Atoms tagged 0 stayed where the potentials put them, and those tagged 2 moved as one body. A threshold shift is the vacuum step of a blank, which is the same stack with a layer of HfO₂, less this stack's. The learned potential is poor for open 4f shells, so it melted Y in place of Gd, and only the DFT relaxation tells the two apart. There Gd is trivalent, with its 4f electrons held in the core, so their levels are left out of the gap. Our DFT code has no PAW file of Eu, Gd or Yb with 4f in the core, so VASP calculated these cells. The undoped ones are our DFT code's.", "check_against_measurements": "This method missed its check: for six elements, differences between mean shifts were 0.32 V off, where 0.25 was allowed and predicting no change gives 0.44. That supports a large change's direction, and not its size. The other quantities are unchecked. No measured shift was compared for Ba. Measured with Gd alone, in other stacks: about −0.35 V from a cap of unknown dose, though +0.11 V without the gate's silicon overlayer (Caraveo-Frescas et al., Applied Physics Letters, 2012).", "limits": "There is no silicon channel, gate metal or fixed charge, and the layer was put at the interface by hand. The potentials have no explicit long-range electrostatics. PET-MAD's energies favour large dipoles more than r²SCAN's do, so it probably exaggerates differences between layers. The slab's free faces can set its gap. The melt's height is fixed by an assumed volume for each oxide, which the added thickness mostly repeats.", "note": "This is one small glass. Its step scatters from glass to glass by 0.6 to 1.2 V, depending on the layer, so only the mean of many is a prediction. A state's shares are of its weight inside VASP's PAW spheres, and another division would give other shares.", "zero_of_the_shifts": "The blank only adds HfO₂ to HfO₂, which should shift nothing, yet its vacuum step lies 0.26 ± 0.05 V from that of the stack with no layer, for an unknown cause. So the zero of these shifts is unsure by about that much, and those from the blank were mostly more negative than the measured ones.", "threshold_shift_of_all_cells_V": {"mean": -0.857, "standard_error": 0.074, "cells": 128, "mean_from_the_stack_with_no_layer": -0.592}, "r2SCAN": {"vacuum_step_hafnia_less_silica_eV": -0.018, "slab_gap_eV": 4.568, "highest_filled_state_shares": {"Si": 0.0, "O": 0.9, "Hf": 0.01, "Ba": 0.01, "Gd": 0.08}, "lowest_empty_state_shares": {"Si": 0.0, "O": 0.24, "Hf": 0.72, "Ba": 0.0, "Gd": 0.04}, "threshold_shift_V": -0.378, "largest_force_left_eV_per_angstrom": 0.118, "dopants": {"Ba": {"effective_coordination_number": 6.27, "oxygen_bond_angstrom": 2.742, "share_of_its_oxygens_on_Si": 0.36, "share_of_its_oxygens_on_Hf": 0.79}, "Gd": {"effective_coordination_number": 5.41, "oxygen_bond_angstrom": 2.3, "share_of_its_oxygens_on_Si": 0.41, "share_of_its_oxygens_on_Hf": 0.72}}, "Si_O_Si_bridges": 40, "oxygens_on_one_Si": 17, "O_O_bonds": 0}, "structure_from_the_learned_potentials": {"cell_angstrom": [10.5, 10.5, 30.0], "elements": "Si O O Si Si Si Si O O Si Si O Si O O O O O O Si O O Si O O O O Si O Si O Si O O O O O O Si O O O Si O Si O Si Si O Si O Si Si O O Si O O O O O O O Si O Si O O O O O O O O O O Hf O O O O O O Hf Hf O Hf Hf Hf Hf O Hf O O Hf Hf Hf O O O O O O Hf Hf O O O O O O O Hf O O Hf O O O O O Hf O Hf O O O O O O O Hf O Hf O Hf Hf O O O Hf O Hf Hf O O Ba Gd O O O Gd O Gd O Gd O Gd O Gd Ba O O", "tags": "1110011111001010100011011001101010001010101110000111001010011011011101011112112112111111121112112111212211211121221112212111221212211211211122111111111111111111111", "positions_angstrom": [[10.167, 0.385, 13.472], [4.956, 4.491, 10.452], [3.241, 7.908, 11.506], [3.596, 3.694, 6.428], [5.059, 10.08, 8.248], [8.183, 7.392, 14.834], [2.61, 6.437, 12.046], [1.055, 0.107, 14.221], [7.751, 0.291, 11.664], [1.235, 8.035, 17.381], [6.963, 6.134, 8.016], [6.933, 4.547, 8.306], [8.976, 10.007, 10.943], [4.485, 0.013, 5.038], [6.28, 4.318, 12.898], [4.47, 0.942, 7.552], [3.51, 10.448, 11.732], [0.477, 1.61, 7.695], [4.698, 9.013, 7.101], [1.615, 8.083, 6.887], [3.77, 5.628, 12.82], [10.266, 5.786, 9.181], [4.222, 6.594, 6.381], [10.478, 3.852, 11.13], [7.537, 3.812, 10.646], [10.227, 4.294, 7.038], [6.672, 10.283, 8.415], [4.198, 9.133, 11.03], [4.011, 2.323, 12.73], [5.058, 1.201, 6.035], [7.616, 5.967, 15.45], [3.952, 9.093, 5.637], [9.758, 10.42, 9.521], [4.401, 7.62, 5.101], [2.312, 8.982, 5.678], [0.42, 6.954, 6.815], [1.609, 7.002, 13.202], [8.428, 6.353, 7.313], [4.463, 3.265, 9.452], [5.656, 6.439, 7.124], [10.178, 10.026, 12.079], [4.059, 3.789, 7.976], [3.175, 1.579, 11.594], [3.432, 2.231, 10.134], [7.169, 3.21, 9.178], [4.502, 2.638, 5.584], [7.608, 0.792, 7.516], [0.862, 3.185, 7.512], [8.03, 2.126, 8.387], [6.963, 7.699, 10.709], [9.985, 2.058, 13.18], [0.745, 4.795, 10.038], [9.959, 5.845, 7.554], [2.048, 3.235, 6.412], [8.38, 8.447, 10.818], [10.395, 0.1, 7.949], [6.766, 7.246, 9.179], [1.39, 3.783, 8.939], [3.802, 5.15, 5.78], [4.214, 9.549, 9.492], [4.545, 9.482, 14.1], [8.996, 0.065, 7.087], [1.387, 3.986, 13.291], [6.335, 4.688, 11.36], [0.916, 9.347, 7.688], [0.603, 2.953, 12.348], [5.801, 2.377, 9.331], [5.765, 8.722, 11.355], [6.688, 1.162, 6.2], [1.887, 5.678, 10.809], [2.917, 7.122, 7.296], [6.692, 6.292, 11.482], [4.223, 10.091, 20.83], [4.644, 2.633, 18.073], [6.764, 0.702, 15.743], [6.819, 0.309, 24.962], [8.931, 5.16, 17.082], [9.708, 7.326, 14.461], [8.749, 6.085, 23.322], [1.42, 3.708, 20.331], [4.982, 4.228, 15.143], [10.013, 4.045, 22.58], [3.549, 4.905, 20.064], [0.405, 0.352, 18.732], [0.802, 6.162, 14.99], [2.367, 3.974, 17.807], [2.896, 2.572, 19.22], [5.353, 5.64, 20.269], [0.209, 2.328, 21.398], [5.347, 5.885, 23.831], [9.27, 7.615, 21.362], [5.748, 2.297, 21.876], [2.315, 7.034, 18.333], [3.66, 9.477, 23.79], [6.144, 10.096, 19.998], [10.419, 5.959, 22.018], [7.686, 7.663, 22.616], [3.976, 2.402, 20.92], [6.419, 3.925, 20.542], [7.759, 3.523, 17.196], [6.732, 4.887, 24.806], [7.758, 9.642, 18.427], [0.452, 7.586, 23.086], [5.579, 9.928, 23.771], [3.453, 8.644, 19.504], [7.229, 8.551, 20.698], [7.493, 2.752, 22.872], [6.149, 6.332, 22.016], [1.91, 1.452, 17.93], [2.992, 7.778, 21.216], [2.071, 2.548, 22.706], [5.85, 5.152, 18.337], [2.824, 0.62, 22.534], [6.145, 7.956, 23.942], [9.816, 1.711, 19.798], [8.956, 8.152, 19.381], [5.029, 9.602, 18.35], [6.465, 0.341, 22.154], [4.705, 4.172, 22.808], [10.432, 6.195, 20.006], [3.593, 6.617, 24.334], [2.934, 4.096, 21.916], [2.052, 9.392, 18.165], [8.368, 10.365, 16.493], [8.628, 9.343, 23.233], [9.972, 0.877, 22.677], [9.922, 1.047, 17.005], [8.984, 2.472, 24.911], [10.327, 9.507, 20.177], [1.92, 5.711, 22.299], [4.54, 1.363, 23.358], [1.224, 5.31, 18.844], [10.285, 4.119, 18.08], [8.262, 1.001, 23.792], [6.544, 1.524, 19.907], [10.271, 9.338, 22.153], [8.386, 4.128, 24.007], [10.249, 8.835, 17.748], [1.723, 1.02, 20.59], [8.155, 6.676, 18.279], [2.543, 7.744, 23.089], [1.538, 9.675, 22.838], [6.458, 3.157, 18.662], [3.331, 3.707, 14.064], [0.328, 6.466, 17.089], [2.681, 2.378, 15.322], [7.649, 3.034, 14.522], [0.891, 2.847, 16.419], [7.155, 7.812, 13.646], [1.579, 1.774, 11.785], [10.027, 4.548, 15.427], [6.237, 7.659, 17.507], [7.803, 8.486, 15.993], [4.094, 5.055, 16.92], [2.442, 5.137, 15.403], [5.575, 6.172, 14.082], [1.714, 8.059, 15.787], [6.641, 9.926, 13.479], [5.02, 7.377, 19.368], [2.432, 9.039, 13.841], [4.112, 0.501, 16.321], [4.914, 6.907, 16.059], [8.859, 0.032, 14.393]]}, "structure_after_r2SCAN": {"cell_angstrom": [10.5, 10.5, 30.0], "elements": "Si O O Si Si Si Si O O Si Si O Si O O O O O O Si O O Si O O O O Si O Si O Si O O O O O O Si O O O Si O Si O Si Si O Si O Si Si O O Si O O O O O O O Si O Si O O O O O O O O O O Hf O O O O O O Hf Hf O Hf Hf Hf Hf O Hf O O Hf Hf Hf O O O O O O Hf Hf O O O O O O O Hf O O Hf O O O O O Hf O Hf O O O O O O O Hf O Hf O Hf Hf O O O Hf O Hf Hf O O Ba Gd O O O Gd O Gd O Gd O Gd O Gd Ba O O", "tags": "1110011111001010100011011001101010001010101110000111001010011011011101011112112112111111121112112111212211211121221112212111221212211211211122111111111111111111111", "positions_angstrom": [[10.248, 0.427, 13.458], [4.996, 4.492, 10.442], [3.304, 7.913, 11.495], [3.596, 3.694, 6.428], [5.059, 10.08, 8.248], [8.309, 7.462, 14.815], [2.67, 6.445, 12.029], [1.151, 0.191, 14.194], [7.809, 0.306, 11.636], [1.367, 8.111, 17.382], [6.963, 6.134, 8.016], [6.933, 4.547, 8.306], [9.031, 10.006, 10.94], [4.485, 0.013, 5.038], [6.328, 4.297, 12.888], [4.47, 0.942, 7.552], [3.557, 10.46, 11.725], [0.477, 1.61, 7.695], [4.698, 9.013, 7.101], [1.615, 8.083, 6.887], [3.843, 5.63, 12.778], [10.283, 5.798, 9.177], [4.222, 6.594, 6.381], [10.518, 3.89, 11.142], [7.579, 3.819, 10.629], [10.227, 4.294, 7.038], [6.672, 10.283, 8.415], [4.255, 9.143, 11.036], [4.042, 2.346, 12.692], [5.058, 1.201, 6.035], [7.734, 6.055, 15.46], [3.952, 9.093, 5.637], [9.797, 10.421, 9.519], [4.401, 7.62, 5.101], [2.312, 8.982, 5.678], [0.42, 6.954, 6.815], [1.69, 7.007, 13.197], [8.428, 6.353, 7.313], [4.482, 3.269, 9.448], [5.656, 6.439, 7.124], [10.229, 10.035, 12.082], [4.059, 3.789, 7.976], [3.202, 1.586, 11.573], [3.449, 2.228, 10.107], [7.182, 3.213, 9.177], [4.502, 2.638, 5.584], [7.608, 0.792, 7.516], [0.862, 3.185, 7.512], [8.03, 2.126, 8.387], [7.012, 7.701, 10.716], [10.042, 2.086, 13.154], [0.774, 4.818, 10.035], [9.959, 5.845, 7.554], [2.048, 3.235, 6.412], [8.436, 8.445, 10.803], [10.395, 0.1, 7.949], [6.782, 7.234, 9.19], [1.39, 3.783, 8.939], [3.802, 5.15, 5.78], [4.238, 9.545, 9.496], [4.646, 9.507, 14.1], [8.996, 0.065, 7.087], [1.501, 3.956, 13.265], [6.376, 4.685, 11.356], [0.916, 9.347, 7.688], [0.668, 2.964, 12.327], [5.817, 2.375, 9.336], [5.821, 8.726, 11.339], [6.688, 1.162, 6.2], [1.929, 5.702, 10.787], [2.917, 7.122, 7.296], [6.739, 6.293, 11.492], [4.366, 10.188, 20.786], [4.77, 2.778, 18.056], [6.881, 0.793, 15.775], [6.958, 0.411, 24.918], [9.059, 5.242, 17.08], [9.839, 7.388, 14.452], [8.888, 6.187, 23.278], [1.572, 3.798, 20.313], [5.096, 4.266, 15.107], [10.152, 4.147, 22.537], [3.715, 4.969, 20.036], [0.544, 0.446, 18.728], [0.916, 6.225, 15.011], [2.46, 4.053, 17.808], [3.026, 2.663, 19.212], [5.496, 5.728, 20.252], [0.363, 2.437, 21.395], [5.486, 5.987, 23.788], [9.407, 7.724, 21.341], [5.884, 2.401, 21.841], [2.411, 7.119, 18.351], [3.799, 9.579, 23.746], [6.291, 10.197, 19.981], [10.556, 6.07, 21.998], [7.825, 7.765, 22.572], [4.103, 2.499, 20.906], [6.546, 4.008, 20.515], [7.895, 3.607, 17.184], [6.87, 4.989, 24.762], [7.903, 9.731, 18.409], [0.59, 7.688, 23.042], [5.718, 10.03, 23.728], [3.598, 8.736, 19.472], [7.342, 8.62, 20.654], [7.632, 2.854, 22.828], [6.297, 6.426, 21.977], [2.045, 1.535, 17.927], [3.158, 7.885, 21.19], [2.21, 2.65, 22.663], [6.048, 5.257, 18.329], [2.962, 0.722, 22.49], [6.284, 8.058, 23.898], [9.991, 1.811, 19.784], [9.094, 8.246, 19.373], [5.174, 9.668, 18.356], [6.604, 0.443, 22.111], [4.844, 4.274, 22.765], [10.554, 6.271, 19.999], [3.732, 6.719, 24.29], [3.075, 4.202, 21.885], [2.195, 9.475, 18.135], [8.482, 10.442, 16.5], [8.767, 9.445, 23.189], [10.111, 0.979, 22.633], [10.045, 1.099, 17.01], [9.123, 2.574, 24.867], [10.446, 9.616, 20.16], [2.059, 5.813, 22.255], [4.679, 1.465, 23.314], [1.335, 5.392, 18.834], [10.388, 4.211, 18.087], [8.4, 1.103, 23.748], [6.65, 1.623, 19.861], [10.41, 9.437, 22.131], [8.525, 4.23, 23.963], [10.388, 8.89, 17.754], [1.873, 1.116, 20.566], [8.335, 6.771, 18.258], [2.682, 7.846, 23.046], [1.677, 9.777, 22.794], [6.595, 3.255, 18.644], [3.44, 3.749, 14.035], [0.468, 6.523, 17.08], [2.849, 2.439, 15.327], [7.77, 3.112, 14.547], [1.01, 2.921, 16.392], [7.297, 7.86, 13.602], [1.603, 1.766, 11.736], [10.136, 4.635, 15.42], [6.365, 7.703, 17.489], [7.912, 8.591, 15.939], [4.229, 5.076, 16.92], [2.543, 5.165, 15.357], [5.678, 6.237, 14.041], [1.837, 8.118, 15.782], [6.751, 9.992, 13.518], [5.08, 7.411, 19.309], [2.517, 9.082, 13.824], [4.228, 0.57, 16.344], [5.014, 6.958, 16.02], [8.965, 0.09, 14.407]]}, "run_times": ["melt and quench of 2 cells with the learned potential PET-MAD, 64 runs (163 atoms): 2,073 to 5,103 s each on 4 vCPUs (AMD EPYC, Intel Xeon).", "r²SCAN relaxation in VASP, 128 runs (163 atoms): 1,079 to 4,768 s each on 16 vCPUs (AMD EPYC, Intel Xeon).", "HSE06 single point in VASP, 4 runs (163 atoms): 1,829 to 2,457 s each on 16 vCPUs (AMD EPYC, Intel Xeon)."]}